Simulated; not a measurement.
{"formula": "AsS2", "space_group": "P2_1", "property": "point defect", "of": {"defect": "Br on S's site", "site": ["S", "2a", 0.3191, 0.5065, 0.4359]}, "method": {"name": "r²SCAN+rVV10 supercell at one k-point, searched from several starting structures in PBEsol, corrected for its size, and set against HSE06's band edges", "program": "VASP 6.6.1, with our DFT code for the band edges and the permittivity, and pydefect 0.10.1 for the correction", "known_error": "Twenty donors' levels were 0.15 eV from measured ones on average, but the seven deeper than 0.1 eV were 0.4 off and the worst 1.4; formation energies were 0.5 eV off for Schottky and Frenkel pairs, nearly all in halides, and a like calculation of neutral oxygen vacancies was 0.8 eV off."}, "notes": ["Charges from +1 to −1 were calculated, in a supercell of 72 atoms whose images lie 10.0 Å apart. There, at one mean-value k-point, away from Γ, VASP relaxed twelve defect structures with PBEsol, and then, with r²SCAN+rVV10, the best at each charge that the defect held. A relaxation stops, often at its first step in the second functional, once it is predicted to gain under 4 meV more in the first or 8 meV in the second, and that gain is counted. One that runs out of steps may have up to 50 meV left. The size correction (after Kumagai and Oba) uses a static permittivity of 7.4 to 13.7 by axis. Of three sites it is on the one that is lowest at a charge of +1, by 0.03 and 0.40 eV in PBEsol. Its other charges were started only there, and on another site its levels may differ. Of the eight sites that S has, only three were calculated.", "Br₂ is taken as no richer than at 1000 K and 1 bar, and all else is at 0 K.", "Only the nearest neighbours are listed, so longer bonds may be left out.", "The remaining notes are on the crystal's structure and ground state.", "The gap in r²SCAN+rVV10 is typically 20 to 30% too narrow, by our tests."], "caution": "The crystal's structure or ground state is in some doubt; see the notes after the results.", "structure": {"cell": {"a": 7.154, "b": 10.007, "c": 7.922, "beta": 106.16}, "sites": [["As", "2a", 0.0355, 0, 0.3759], ["As", "2a", 0.1107, 0.5092, 0.1562], ["As", "2a", 0.2676, 0.2839, 0.9375], ["As", "2a", 0.4055, 0.2906, 0.4684], ["S", "2a", 0.0509, 0.2848, 0.6594], ["S", "2a", 0.0532, 0.2877, 0.1117], ["S", "2a", 0.237, 0.9742, 0.6592], ["S", "2a", 0.2693, 0.0007, 0.2194], ["S", "2a", 0.3186, 0.5054, 0.9783], ["S", "2a", 0.3191, 0.5065, 0.4359], ["S", "2a", 0.3616, 0.7885, 0.6858], ["S", "2a", 0.3957, 0.8154, 0.2457]], "relaxed_in": "r²SCAN+rVV10", "starting_structure": "a calculated one from the Materials Project"}, "values": {"host_band_gap_eV": 2.06, "stable_charges": [1, -1], "transition_levels": [{"charges": "+1/-1", "above_valence_band_eV": 1.14, "below_conduction_band_eV": 0.92}], "formation_energy_with_fermi_level_at_valence_band_top_eV": {"+1": 0.41, "0": 1.78, "-1": 2.69}, "formation_energy_with_fermi_level_in_mid_gap_eV": 1.43, "growth_for_these_energies": {"favours_the_defect": "most", "chemical_potentials_from_elements_at_0_K_eV": {"Br": -1.08, "S": 0.0}, "in_equilibrium_with": ["the phases into which the crystal would decompose, in its place", "Br₂ gas at 1000 K and 1 bar", "solid As₂S₃ from the Materials Project"]}, "capture_of_a_carrier": {"charge_before": 0, "captures": "electron", "zero_phonon_line_eV": 1.16, "relaxation_energy_eV": 0.57, "mean_phonon_energy_meV": 28, "huang_rhys_factor": 20.2, "classical_barrier_to_nonradiative_capture_eV": 0.15, "emission_peak_if_radiative_eV": 0.59, "emission_width_at_300_K_eV": 0.42}}, "ground_state": {"method": "r²SCAN+rVV10", "program": "our DFT code", "energy_above_hull_meV_per_atom": 18, "magnetic_order": "none"}, "notes_on_the_results": {"notes": ["Aligned by the mean electrostatic potential, HSE06's valence-band top lies 0.31 eV below r²SCAN+rVV10's, and its conduction-band bottom 0.31 eV above r²SCAN+rVV10's, whose gap is 1.43 eV with the supercell's settings. Unless it is said below, a deep level stays put while those edges move, so its depth changes by that edge's shift.", "The level (+1/−1) takes more than one electron at once (negative U), and there the charge 0 lies 0.24 eV higher.", "At a charge of +1, it has 1 As at 2.40 Å, where S had 2 As at 2.24 to 2.30 Å, and one As atom has moved 0.8 Å away from the defect's site. At a charge of −1, it has 1 As at 2.38 Å, where S had 2 As at 2.24 to 2.30 Å, and one S atom has moved 0.7 Å towards the defect's site.", "These energies put the crystal 18 meV per atom above its competing phases of other formulas, which is within the functional's error, so it is taken as level with them, which narrows the chemical potentials' range or fixes them.", "At a charge of 0 the defect can capture an electron from the conduction-band bottom, which frees 1.16 eV. The atoms then move, by 5.8 amu^½ Å in mass-weighted distance, and give 0.57 eV to phonons, so the emission peaks at 0.59 eV. Of that relaxation, 0.03 eV is the correction for the cell's size, mostly for the ions' polarisation beyond it. The motion and its forces are only those within the cell. By the forces that set off that motion, the phonons' mean energy is 28 meV, and so the Huang–Rhys factor is 20. That makes the band 0.30 eV wide at half its height in the cold, and 0.42 eV at 300 K. The two states' parabolas cross 0.15 eV up, which is the classical barrier to capture without light. Any error in HSE06's gap passes into these energies. This capture is at the level (0/−1), 0.90 eV above the valence-band top and 1.16 eV below the conduction-band bottom. That isn't among the levels above, since the state at a charge of 0 misses being stable by 0.24 eV where it comes nearest. In that state, with one unpaired electron and 73% of the atoms' spin on two S, it has 1 As at 2.39 Å, where S had 2 As at 2.24 to 2.30 Å, and one As atom has moved 0.7 Å away from the defect's site. Stiff modes rule the phonons' mean energy, so the Huang–Rhys factor is a lower bound. In our tests in GaN, this method's emission peaks were 0.15 to 0.9 eV too low.", "The remaining notes are on the crystal's structure and ground state.", "Only estimates put some other structures of this formula higher, so one may still be lower. They rest partly on a stored DFT result in ABINIT's r²SCAN, shifted by a fit to the scale of our DFT code's r²SCAN+rVV10, and partly on a structure that a learned potential relaxed, and DFT didn't."]}, "run_times": {"this_property": ["Our DFT code, r²SCAN single point (24 atoms, 20 k-points): 17 s on 4 vCPUs (AMD EPYC).", "Our DFT code, r²SCAN single point (24 atoms, 72 k-points): 19 s on 16 vCPUs (AMD EPYC).", "Our DFT code, r²SCAN single point with band energies, 2 runs (24 atoms): 12 s (40 k-points, bands at 4 k-points) and 29 s (20 k-points, bands at 69 k-points) on 16 vCPUs (AMD EPYC).", "Our DFT code, r²SCAN single point with band energies (24 atoms, 20 k-points, bands at 5 k-points): 25 s on 4 vCPUs (AMD EPYC).", "Our DFT code, HSE06 single point (24 atoms, 36 k-points): 2.6 min on 32 vCPUs (AMD EPYC).", "Our DFT code, r²SCAN DFPT Γ-point phonons, permittivity and Born charges with their ground state (24 atoms, 40 k-points, 40-point k-mesh for the density and further k-points of its own for the field's response): 3.9 min on 16 vCPUs (AMD EPYC).", "pydefect, finite-size charge corrections, 13 runs: 2 to 4 s each on 4 vCPUs, summing to 36 s.", "Its runs, timed or not, include those on the perfect crystal, and any on an element, but not those behind its hull of competing phases."]}}